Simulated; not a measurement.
{"formula": "EuCu4Ga", "space_group": "Cmmm", "property": "orbital make-up of the electronic states", "method": {"name": "r²SCAN, with Löwdin's projections of the states", "program": "our DFT code", "known_error": "In our tests on 61 crystals, our DFT code and VASP agreed within 0.05 eV on a centre and 1 point on a share nine times in ten, but another choice of orbitals often changes a share by 10 to 60% of itself, and typically moves a centre by 0.1 eV, or by 0.3 for an early metal's d and 0.7 for a metal's p."}, "notes": ["Our DFT code projects the states on free atoms' orbitals, made orthogonal by Löwdin's method, and our own script averages over energy, so counts and shares are approximate.", "A shell's centre is the mean energy of the middle 80% of its filled states, over all its element's atoms, and its marks are the means around their 10% and 90% points. Its count includes its share of the bonds, so a formally empty shell has one too.", "Energies are from the Fermi level, and states are counted down to −12 eV, or −17 for Eu 5d, Ga 4s and Ga 4p. A shell may have gaps between its marks, so its centre is a mean and needn't be a level. Weight in a distant band can pull a mark far out, and the centre too.", "Densities of states are of both spins, and are converged to about 5%, except beside narrow peaks and in dips. Those at the Fermi level are averaged over about 0.1 eV, so beside a steep edge they take in its tail.", "The rest of the states lies in shells that aren't named, such as most elements' outer s, or in no orbital, as between the atoms. Most metals' empty p shells aren't projected on, so their neighbours' counts and shares take in part of that weight.", "The d shell of Eu is wide enough to take in part of the neighbours' states, so its weight in the filled states and at the Fermi level can be too high.", "These states are calculated without spin–orbit coupling, which would split Eu 4f.", "The remaining notes are on the crystal's structure and ground state.", "r²SCAN puts Eu's filled 4f levels too high, which narrows the gap of a compound of divalent Eu or closes it, and its volume can be 5% too small. It also binds trivalent Eu too weakly, by about 0.6 eV for each Eu atom beyond its usual error, in our test against measurement.", "r²SCAN can choose the wrong magnetic order in a metal."], "caution": "The crystal's structure or ground state is in some doubt; see the notes after the results.", "values": {"filled_shells": {"Eu 5d": {"electrons_per_atom": 2.1, "centre_eV": -2.87, "lower_mark_eV": -6.8, "upper_mark_eV": -0.3}, "Eu 4f": {"electrons_per_atom": 6.8, "centre_eV": -0.33, "lower_mark_eV": -0.5, "upper_mark_eV": -0.2}, "Cu 3d": {"electrons_per_atom": 9.7, "centre_eV": -3.13, "lower_mark_eV": -4.2, "upper_mark_eV": -2.2}, "Ga 4s": {"electrons_per_atom": 1.3, "centre_eV": -6.86, "lower_mark_eV": -8.8, "upper_mark_eV": -1.6}, "Ga 4p": {"electrons_per_atom": 2.7, "centre_eV": -3.09, "lower_mark_eV": -5.9, "upper_mark_eV": -0.4}}, "states_at_the_fermi_level_per_eV_per_atom": 0.59, "mean_states_per_eV_per_atom_in_ranges_from_the_fermi_level": {"−1.5 to 0 eV": 1.16, "−0.3 to 0 eV": 1.43, "0 to 0.3 eV": 0.5, "0 to 1.5 eV": 0.41}, "shares_at_the_fermi_level_percent": {"Eu 4f": 30, "Eu 5d": 20, "Ga 4p": 19, "Cu 3d": 14, "Ga 4s": 2, "the rest": 16}, "states_at_the_fermi_level_per_eV_per_atom_of_its_element": {"Eu 5d": 0.7, "Eu 4f": 1.05, "Cu 3d": 0.12, "Ga 4s": 0.061, "Ga 4p": 0.65}}, "structure": {"cell": {"a": 5.193, "b": 8.893, "c": 4.075}, "sites": [["Eu", "2a", 0, 0, 0], ["Cu", "4f", 0.25, 0.25, 0.5], ["Cu", "4i", 0, 0.3313, 0], ["Ga", "2c", 0.5, 0, 0.5]], "relaxed_in": "r²SCAN", "starting_structure": "a guess, made by putting other elements into another crystal's structure, and relaxing or resizing it with learned potentials"}, "ground_state": {"method": "r²SCAN", "program": "our DFT code", "energy_above_hull_meV_per_atom": 0, "magnetic_order": "antiferromagnetic", "kind_of_order_is_decided_in_this_method": false}, "notes_on_the_results": {"notes": ["Within 1.5 eV of the Fermi level the density of states, per eV and atom and averaged over about 0.1 eV, is highest (4.71) at −0.35 eV. It stays above half of that from −0.47 to −0.23 eV. Within 1.5 eV of the Fermi level it is lowest (0.27) at the upper end of that range.", "The remaining notes are on the crystal's structure and ground state.", "The magnetic order is undecided, since the lowest states are too close to rank with confidence."]}, "run_times": {"this_property": ["Our DFT code, r²SCAN single point with density of states (12 atoms, 8×8×8 k-mesh, 15×15×15 k-mesh for the density of states, spin-polarised): 1.9 min on 16 vCPUs (Intel Xeon)."]}}